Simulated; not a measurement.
{"formula": "Co2ZnGa5", "space_group": "P4_2/m", "property": "orbital make-up of the electronic states", "method": {"name": "r²SCAN, with Löwdin's projections of the states", "program": "our DFT code", "known_error": "In our tests on 61 crystals, our DFT code and VASP agreed within 0.05 eV on a centre and 1 point on a share nine times in ten, but another choice of orbitals often changes a share by 10 to 60% of itself, and typically moves a centre by 0.1 eV, or by 0.3 for an early metal's d and 0.7 for a metal's p."}, "notes": ["Our DFT code projects the states on free atoms' orbitals, made orthogonal by Löwdin's method, and our own script averages over energy, so counts and shares are approximate.", "A shell's centre is the mean energy of the middle 80% of its filled states, over all its element's atoms, and its marks are the means around their 10% and 90% points. Its count includes its share of the bonds, so a formally empty shell has one too.", "In our tests against measurement (in arXiv:1505.05245 and arXiv:2007.11150), r²SCAN put the d states of Zn and Cd 1.6 to 3.2 eV too high.", "Energies are from the Fermi level, and states are counted down to −12 eV, or −17 for Zn 3d, Ga 4s and Ga 4p. A shell may have gaps between its marks, so its centre is a mean and needn't be a level. Weight in a distant band can pull a mark far out, and the centre too.", "Densities of states are of both spins, and are converged to about 5%, except beside narrow peaks and in dips. Those at the Fermi level are averaged over about 0.1 eV, so beside a steep edge they take in its tail.", "The rest of the states lies in shells that aren't named, such as most elements' outer s, or in no orbital, as between the atoms. Most metals' empty p shells aren't projected on, so their neighbours' counts and shares take in part of that weight."], "caution": "The crystal's structure or ground state is in some doubt; see the notes after the results.", "values": {"filled_shells": {"Co 3d": {"electrons_per_atom": 8.0, "centre_eV": -2.34, "lower_mark_eV": -4.0, "upper_mark_eV": -1.2}, "Zn 3d": {"electrons_per_atom": 9.9, "centre_eV": -7.88, "lower_mark_eV": -8.2, "upper_mark_eV": -7.3}, "Ga 4s": {"electrons_per_atom": 1.2, "centre_eV": -6.73, "lower_mark_eV": -10.3, "upper_mark_eV": -3.0}, "Ga 4p": {"electrons_per_atom": 2.2, "centre_eV": -4.25, "lower_mark_eV": -9.0, "upper_mark_eV": -1.2}}, "states_at_the_fermi_level_per_eV_per_atom": null, "mean_states_per_eV_per_atom_in_ranges_from_the_fermi_level": {"−1.5 to 0 eV": 0.37, "−0.3 to 0 eV": 0.1, "0 to 0.3 eV": 0.42, "0 to 1.5 eV": 0.4}, "shares_at_the_fermi_level_percent": {"Co 3d": 58, "Ga 4p": 35, "Ga 4s": 4, "the rest": 3}, "states_at_the_fermi_level_per_eV_per_atom_of_its_element": null}, "structure": {"cell": {"a": 6.22, "c": 6.288}, "sites": [["Co", "4j", 0.1588, 0.3525, 0], ["Zn", "2a", 0, 0, 0], ["Ga", "2b", 0.5, 0.5, 0], ["Ga", "8k", 0.148, 0.6633, 0.2394]], "relaxed_in": "r²SCAN", "starting_structure": "a guess, made by putting other elements into another crystal's structure, and relaxing or resizing it with learned potentials"}, "ground_state": {"method": "r²SCAN", "program": "our DFT code", "energy_above_hull_meV_per_atom": 0, "magnetic_order": "ferromagnetic"}, "notes_on_the_results": {"notes": ["No value is given for the states at the Fermi level, since the states vary too steeply with energy there for an average to describe them.", "Within 1.5 eV of the Fermi level the density of states, per eV and atom and averaged over about 0.1 eV, is highest (0.97) at −1.25 eV. Within 1.5 eV of the Fermi level it is lowest (0.11) at −0.20 eV.", "The remaining notes are on the crystal's structure and ground state.", "DFT often gives a metal weak moments that the real one lacks, so this one's may not be real."]}, "run_times": {"this_property": ["Our DFT code, r²SCAN single point with density of states (16 atoms, 6×6×6 k-mesh, 11×11×11 k-mesh for the density of states, spin-polarised): 1.7 min on 16 vCPUs (AMD EPYC)."]}}